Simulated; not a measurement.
{"formula": "Zr2TiIn", "space_group": "C2/m", "property": "orbital make-up of the electronic states", "method": {"name": "r²SCAN, with Löwdin's projections of the states", "program": "our DFT code", "known_error": "In our tests on 61 crystals, our DFT code and VASP agreed within 0.05 eV on a centre and 1 point on a share nine times in ten, but another choice of orbitals often changes a share by 10 to 60% of itself, and typically moves a centre by 0.1 eV, or by 0.3 for an early metal's d and 0.7 for a metal's p."}, "notes": ["Our DFT code projects the states on free atoms' orbitals, made orthogonal by Löwdin's method, and our own script averages over energy, so counts and shares are approximate.", "A shell's centre is the mean energy of the middle 80% of its filled states, over all its element's atoms, and its marks are the means around their 10% and 90% points. Its count includes its share of the bonds, so a formally empty shell has one too.", "Energies are from the Fermi level, and states are counted down to −17 eV. A shell may have gaps between its marks, so its centre is a mean and needn't be a level. Weight in a distant band can pull a mark far out, and the centre too.", "Densities of states are of both spins, and are converged to about 5%, except beside narrow peaks and in dips. Those at the Fermi level are averaged over about 0.1 eV, so beside a steep edge they take in its tail.", "The rest of the states lies in shells that aren't named, such as most elements' outer s, or in no orbital, as between the atoms. Most metals' empty p shells aren't projected on, so their neighbours' counts and shares take in part of that weight.", "These states are calculated without spin–orbit coupling, which would split In 5p.", "The remaining notes are on the crystal's structure and ground state.", "r²SCAN can give a metal moments that are too large, or that the real one lacks, and can choose the wrong order."], "values": {"filled_shells": {"Zr 4d": {"electrons_per_atom": 3.1, "centre_eV": -1.43, "lower_mark_eV": -3.7, "upper_mark_eV": -0.3}, "Ti 3d": {"electrons_per_atom": 2.8, "centre_eV": -1.09, "lower_mark_eV": -2.5, "upper_mark_eV": -0.3}, "In 5s": {"electrons_per_atom": 1.1, "centre_eV": -6.12, "lower_mark_eV": -7.2, "upper_mark_eV": -3.8}, "In 5p": {"electrons_per_atom": 2.5, "centre_eV": -2.21, "lower_mark_eV": -4.2, "upper_mark_eV": -0.7}}, "states_at_the_fermi_level_per_eV_per_atom": 0.81, "mean_states_per_eV_per_atom_in_ranges_from_the_fermi_level": {"−1.5 to 0 eV": 1.13, "−0.3 to 0 eV": 0.78, "0 to 0.3 eV": 0.84, "0 to 1.5 eV": 0.86}, "shares_at_the_fermi_level_percent": {"Zr 4d": 58, "Ti 3d": 25, "In 5p": 9, "In 5s": 1, "the rest": 8}, "states_at_the_fermi_level_per_eV_per_atom_of_its_element": {"Zr 4d": 0.93, "Ti 3d": 0.81, "In 5s": 0.021, "In 5p": 0.29}}, "structure": {"cell": {"a": 10.418, "b": 6.343, "c": 5.257, "beta": 99.5}, "sites": [["Zr", "8j", 0.1222, 0.2512, 0.2841], ["Ti", "4i", 0.1177, 0, 0.7909], ["In", "4i", 0.3618, 0, 0.2053]], "relaxed_in": "r²SCAN", "starting_structure": "a calculated one from the Alexandria database"}, "ground_state": {"method": "r²SCAN", "program": "our DFT code", "energy_above_hull_meV_per_atom": 42, "magnetic_order": "antiferromagnetic"}, "notes_on_the_results": {"notes": ["Within 1.5 eV of the Fermi level the density of states, per eV and atom and averaged over about 0.1 eV, is highest (1.61) at −0.90 eV. It stays above half of that from −1.98 to −0.18 eV, which reaches beyond those 1.5 eV. Within 1.5 eV of the Fermi level it is lowest (0.62) at +1.35 eV."]}, "run_times": {"this_property": ["Our DFT code, r²SCAN single point with density of states (8 atoms, 7×7×7 k-mesh, 1,872-point k-mesh for the density of states, spin-polarised): 2.0 min on 16 vCPUs (AMD EPYC)."]}}